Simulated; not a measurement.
{"formula": "Y2Mo3O12", "space_group": "P-42_1m", "property": "point defect", "of": {"defect": "O vacancy", "site": ["O", "8f", 0.0407, 0.8095, 0.0967]}, "method": {"name": "HSE06 supercell at one k-point, with the atoms held where r²SCAN left them after a search in PBEsol, and corrected for its size", "program": "VASP 6.6.1, with our DFT code for the band gap and the permittivities, and pydefect 0.10.1 for the correction", "known_error": "Seven anion vacancies' levels were 0.5 eV from measured ones on average."}, "notes": ["In such a compound of Mo, HSE06's gap may be too wide as well as too narrow, and the levels' depths err with it.", "The remaining notes are on the crystal's structure and ground state.", "A real form can lie above another if it is made at high pressure or temperature. DFT can also misrank two forms, as r²SCAN puts rutile above anatase, and hcp Co above bcc.", "In a wide-gap oxide of Ti, V, Nb, Ta, Mo or W, the gap in r²SCAN is typically 0 to 15% below the measured edge of absorption, by our tests."], "caution": "Some of these results are doubtful; see the notes after them.", "structure": {"cell": {"a": 7.366, "c": 10.569}, "sites": [["Y", "4e", 0.1865, 0.6865, 0.2615], ["Mo", "2a", 0, 0, 0], ["Mo", "4e", 0.2069, 0.7069, 0.6444], ["O", "4e", 0.1946, 0.6946, 0.4789], ["O", "4e", 0.3734, 0.8734, 0.6904], ["O", "8f", 0.0045, 0.225, 0.704], ["O", "8f", 0.0407, 0.8095, 0.0967]], "relaxed_in": "r²SCAN", "starting_structure": "a calculated one from the Materials Project"}, "values": {"host_band_gap_eV": 5.02, "stable_charges": [2, 1, 0], "further_charges_may_be_stable": true, "transition_levels": [{"charges": "+2/+1", "above_valence_band_eV": 3.24, "below_conduction_band_eV": 1.78}, {"charges": "+1/0", "above_valence_band_eV": 4.04, "below_conduction_band_eV": 0.98}]}, "ground_state": {"method": "r²SCAN", "program": "our DFT code", "energy_above_hull_meV_per_atom": 8, "magnetic_order": "none"}, "notes_on_the_results": {"notes": ["Charges from +2 to 0 were calculated, in a supercell of 68 atoms whose images lie 10.4 Å apart. There, at one mean-value k-point, away from Γ, VASP relaxed eight defect structures with PBEsol, and then, with r²SCAN, the best at each charge that the defect held. A relaxation stops, often at its first step in the second functional, once it is predicted to gain under 4 meV more in the first or 8 meV in the second, and that gain is counted. One that runs out of steps may have up to 50 meV left. The size correction (after Kumagai and Oba) uses a static permittivity of 8.0 to 8.3 by axis. Of three sites it is on the one that is lowest at a charge of +2, by 0.09 and 0.28 eV in PBEsol. Its other charges were started only there, and on another site its levels may differ. Of the four sites that O has, only three were calculated.", "VASP then ran HSE06 on three of the defect's structures and on the perfect cell, with the atoms held. Those are the states that were stable in r²SCAN or might become so, and the hybrid hasn't tested any other charge. The valence-band top is the perfect cell's highest level, moved by r²SCAN's step from its k-point to the true top, and the gap of 5.0 eV is HSE06's by our DFT code.", "As the Fermi level rises through the gap, the defect's charge goes from +2 to +1, then 0. (+2/+1) lies 3.24 eV above the valence-band top and 1.78 eV below the conduction-band bottom. (+1/0) lies 4.04 eV above the valence-band top and 0.98 eV below the conduction-band bottom. No negative state was found to be stable in the gap.", "Counting from the valence-band top, the study from r²SCAN's energies, in the same gap, has (+2/+1) at 3.32 eV; (+1/0) at 4.01 eV.", "At a charge of +2, one O atom nearby moves 2.8 Å, into the empty site (so that the vacancy is then on that atom's site), and then has 1 Mo at 1.74 Å and 1 Y at 2.40 Å. At a charge of +1, with one unpaired electron and 82% of the atoms' spin on one Mo, one O atom nearby moves 3.0 Å, into the empty site (so that the vacancy is then on that atom's site), and then has 1 Mo at 1.76 Å and 1 Y at 2.27 Å. At a charge of 0, its nearest Mo (at first 1.76 Å away) moves about 0.05 Å inwards.", "At a charge of +1, HSE06 leaves a force of 1.2 eV/Å, net of any in the perfect cell, on an atom, so that state might gain up to some tenths of an eV by relaxing.", "No run was made at a negative charge, since the search stops where PBEsol shows no level of the defect's own for more electrons, so such a state isn't ruled out.", "At a charge of +2 and +1 the vacancy has moved from the site that is named to a neighbouring one, which may be of another kind. Only the nearest neighbours are listed, so longer bonds may be left out.", "The remaining notes are on the crystal's structure and ground state.", "The crystal lies 8 meV per atom above another structure of this formula, one built by analogy with a form of Sm₂Mo₃O₁₂, in space group C2/c."]}, "run_times": {"this_property": ["Our DFT code, r²SCAN single point (34 atoms, 3×3×3 k-mesh): 24 s on 4 vCPUs (Intel Xeon).", "Our DFT code, HSE06 single point with band energies (34 atoms, 8 k-points, bands at 1 k-point): 2.3 min on 16 vCPUs (Intel Xeon).", "Our DFT code, r²SCAN single point with band energies (34 atoms, 32 k-points, bands at 4 k-points): 42 s on 4 vCPUs (Intel Xeon).", "Our DFT code, r²SCAN DFPT Γ-point phonons, permittivity and Born charges with their ground state (34 atoms, 3×3×3 k-mesh, further k-points of its own for the field's response): 1.7 min on 16 vCPUs (AMD EPYC).", "pydefect, finite-size charge corrections, 10 runs: 2 to 3 s each on 4 vCPUs, summing to 22 s.", "Its runs, timed or not, include those on the perfect crystal, and the semilocal search for the defect's structures."]}}